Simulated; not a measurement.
{"material": "HfO2 with Ce on 6.25% of the cation sites, as a (111) film at -1% biaxial strain", "series": ["Fluorite oxides with 2 Ce on cation sites, in a cell of 32 formula units, as a (111) film at -1% strain: the host changes", "HfO2 with 2 X on cation sites, in a cell of 32 formula units, as a (111) film at -1% strain: the element X changes", "HfO2 with 2 Ce on cation sites, in a cell of 32 formula units, as a (111) film: the strain changes"], "method": "Plane-wave PAW DFT in our DFT code, with static nuclei, in a neutral periodic cell of 32 formula units, Hf30Ce2O64. Structures were searched with the learned potential PET-MAD, which also proposed the steps, and relaxed on r²SCAN+rVV10's forces at the k-point (¼, ¼, ¼). Values in r²SCAN, PBEsol and LDA are each relaxed again in that functional, on its own lattice, and HSE06's are single points on the r²SCAN+rVV10 structures. Energies, gaps and charges are taken on four k-points that include Γ, after a search for lower electronic states, which also tries spin in the main method, and in the others if the gap is narrow. A gap is between the last filled and the first empty level there, a defect's included. The smooth cutoff is centred at 570 eV, or 510 eV in HSE06. The film is a bulk cell with no surfaces, whose plane is held at this strain from the same composition's stress-free polar phase (positive is tensile). It can stretch and shear out of that plane. The polar phase's long axis is a, its polar and spacer layers alternate along b, and its polar axis is c. Space groups are those of the pure oxides. Each phase was tested for a plateau by relaxing its atoms further, towards 0.001 eV/Å, and then its cell if they moved, and any fall of over 0.5 meV per formula unit was kept. The cations are in one fixed quasi-random arrangement. Coordinations are Hoppe's effective ones, with their weighted bond lengths. The search for the tetragonal phase leans against forms in which Hf and Zr lose their eighth bond, and of two searches for a sevenfold phase, one that keeps it whole is preferred to one that half collapses. Each rival phase is clamped to the same plane, in the lowest of the orientations that fit it best. The polar phase has the film's named orientation, and is listed again in its own lowest one, which is the fair match for its rivals. Lattices are in the first one's axes. The orientations that are tried follow the pure phase's shape and symmetry, so with dopants or vacancies an untried one can lie lower. The other methods keep the main one's orientations, which needn't be their lowest, as the functionals differ in how far they favour a denser one. A phase that wasn't found may last in an orientation that fits less well. Two cells' levels are lined up by the mean electrostatic potential at their O atoms. There is no vibrational, surface or interface energy.", "known_errors": ["The checks against measurements give mean differences, for r²SCAN+rVV10 unless another method is named. Our marks were set beforehand. A value's is in brackets, and changes between compositions or stresses have to be within 50% of their size, with 80% going the right way.", "The polar phase's lattice constants, against measured ones of HfO2 with Ce, Y or Zr and of ZrO2: 0.6% off on 16 values (mark 1%). This met our marks.", "The HSE06 gap, against a film of Hf0.5Zr0.5O2: 6% too high on 1 value (mark 10%). This met our marks.", "The tetragonal phase's energy over the monoclinic's at 0 K, against the heats of that change in hot HfO2 and ZrO2: 28% too high on 2 values (mark 30%); the change is 98% off. This missed our marks.", "Whether the dopants with which one lab found a high remanent polarisation (Y, La, Sr, Ba, Nd, Sm and Er) favour polar over monoclinic HfO2, at 6.25%, more than those with a low one (Al, Ga, In, Mg, Co and Ni): 42 of 42 pairs go the right way. This met our marks. The order within either group wasn't tested.", "Which way HfO2's phases move with more Y, Sr, Ba, Mg or Ce, against experiment: 5 of 6 go the right way. This met our marks. The wrong one is Mg's.", "Other dopants weren't checked, nor the effects of vacancies or strain.", "VASP's r²SCAN+rVV10 differs by 6% on 23 energies (of 36 meV per formula unit on average).", "In undoped crystals, on 33 energies (of 47 meV per formula unit on average), the differences from the RPA are 6% for r²SCAN+rVV10, 33% for r²SCAN, 13% for PBEsol, 35% for LDA and 50% for HSE06.", "A doped cell's stress-free phases are searched twice, the second time harder. So a lower form may remain.", "Another quasi-random arrangement of the dopants changed 84 energies between phases by 24% on average, and 28 meV per formula unit at most."], "doubts": ["Some of these results are doubtful; see the notes after them."], "energy_over_the_polar_phase_meV_per_formula_unit": {"monoclinic (P2₁/c)": {"r²SCAN+rVV10": 34.6, "r²SCAN": 14.2, "PBEsol": 24.2, "LDA": 43.7, "HSE06": -0.4, "methods_agree_on_the_sign": "too close to tell"}, "antipolar orthorhombic (Pbca)": {"r²SCAN+rVV10": -15.6, "r²SCAN": -12.1, "PBEsol": -12.6, "LDA": -14.0, "HSE06": -10.4, "methods_agree_on_the_sign": "yes"}, "tetragonal (P4₂/nmc)": {"r²SCAN+rVV10": 60.5, "LDA": 55.5, "HSE06": 29.8, "methods_agree_on_the_sign": "yes among these, but there is no value in r²SCAN and PBEsol"}, "best-oriented polar": {"r²SCAN+rVV10": 0.0, "r²SCAN": 0.0, "PBEsol": 0.0, "LDA": 0.0, "HSE06": 0.0, "methods_agree_on_the_sign": "too close to tell"}}, "lowest_of_these": {"r²SCAN+rVV10": "antipolar", "r²SCAN": "antipolar", "PBEsol": "antipolar", "LDA": "antipolar", "HSE06": "antipolar"}, "changes": {"from": "HfO2 with Ce on 6.25% of the cation sites, as a (111) film at 0% biaxial strain", "the monoclinic (P2₁/c) phase's energy over that of the polar phase in the film's named orientation, in meV per formula unit": {"r²SCAN+rVV10": -11.4, "r²SCAN": -10.0, "PBEsol": -12.2, "HSE06": -11.5, "methods_agree_on_the_sign": "yes among these, but there is no value in LDA", "note": "In the other case a cell that this rests on has partly collapsed towards another phase or variant. Its record lists a further doubt on this."}, "the antipolar orthorhombic (Pbca) phase's energy over that of the polar phase in the film's named orientation, in meV per formula unit": {"r²SCAN+rVV10": -1.3, "r²SCAN": -1.5, "PBEsol": -1.0, "LDA": -0.6, "HSE06": -1.5, "methods_agree_on_the_sign": "too close to tell"}, "the tetragonal (P4₂/nmc) phase's energy over that of the polar phase in the film's named orientation, in meV per formula unit": {"r²SCAN+rVV10": -7.4, "LDA": 3.0, "HSE06": -35.1, "methods_agree_on_the_sign": "no among these, but there is no value in r²SCAN and PBEsol"}, "the best-oriented polar phase's energy over that of the polar phase in the film's named orientation, in meV per formula unit": {"r²SCAN+rVV10": 0.0, "r²SCAN": 0.0, "PBEsol": 0.0, "LDA": 0.0, "HSE06": 0.0, "methods_agree_on_the_sign": "too close to tell"}, "the polar phase's gap, in eV": {"r²SCAN+rVV10": 0.04, "r²SCAN": 0.05, "PBEsol": 0.04, "LDA": 0.04, "HSE06": 0.05, "methods_agree_on_the_sign": "yes"}, "the polar phase's last filled and first empty levels, in eV": {"HSE06": [0.0, 0.06]}}, "phases": {"polar orthorhombic (Pca2₁)": {"search": "PET-MAD relaxed 17 starts, of which 17 kept this phase, and r²SCAN+rVV10 refined 1.", "r²SCAN+rVV10": {"a_b_c_A": [5.224, 5.032, 5.061], "angles_deg": [89.1, 89.3, 89.3], "volume_per_cation_site_A3": 33.25, "by_element": {"Ce": {"coordination": 6.7, "bond_A": 2.255, "bader_charge_e": 2.41}, "Hf": {"coordination": 6.8, "bond_A": 2.128, "bader_charge_e": 2.73}, "O": {"coordination": 3.4, "bond_A": 2.132, "bader_charge_e": -1.35}}, "mean_anion_shifts_from_fluorite_A": {"tetragonal_along_a": 0.344, "polar_along_c": 0.284, "antipolar_along_c": 0.285}, "mean_stress_in_the_plane_GPa": -3.8, "rms_shift_from_the_pure_phase_A": 0.07}, "r²SCAN": {"a_b_c_A": [5.24, 5.044, 5.078], "angles_deg": [89.1, 89.3, 89.3]}, "PBEsol": {"a_b_c_A": [5.22, 5.031, 5.06], "angles_deg": [89.1, 89.3, 89.3]}, "LDA": {"a_b_c_A": [5.173, 4.992, 5.016], "angles_deg": [89.1, 89.3, 89.3]}, "gap_eV": {"r²SCAN+rVV10": 2.42, "r²SCAN": 2.38, "PBEsol": 2.13, "LDA": 2.19, "HSE06": 4.06}}, "monoclinic (P2₁/c)": {"search": "PET-MAD relaxed 18 starts, of which 18 kept this phase, and r²SCAN+rVV10 refined 2.", "r²SCAN+rVV10": {"a_b_c_A": [5.053, 5.173, 5.376], "angles_deg": [84.3, 87.7, 89.7], "volume_per_cation_site_A3": 34.93, "by_element": {"Ce": {"coordination": 6.4, "bond_A": 2.249, "bader_charge_e": 2.42}, "Hf": {"coordination": 6.3, "bond_A": 2.113, "bader_charge_e": 2.73}, "O": {"coordination": 3.2, "bond_A": 2.123, "bader_charge_e": -1.35}}, "mean_stress_in_the_plane_GPa": -0.4}, "r²SCAN": {"a_b_c_A": [5.066, 5.188, 5.399], "angles_deg": [84.3, 87.7, 89.7]}, "PBEsol": {"a_b_c_A": [5.053, 5.173, 5.376], "angles_deg": [84.3, 87.6, 89.6]}, "LDA": {"a_b_c_A": [5.011, 5.13, 5.317], "angles_deg": [84.5, 87.7, 89.6]}, "gap_eV": {"r²SCAN+rVV10": 2.56, "r²SCAN": 2.52, "PBEsol": 2.27, "LDA": 2.3, "HSE06": 4.19}, "last_filled_and_first_empty_levels'_shifts_from_the_polar_phase_eV": {"HSE06": [-0.18, -0.05]}}, "antipolar orthorhombic (Pbca)": {"search": "PET-MAD relaxed 19 starts, of which 19 kept this phase, and r²SCAN+rVV10 refined 2.", "r²SCAN+rVV10": {"a_b_c_A": [5.22, 5.013, 5.054], "angles_deg": [89.4, 89.4, 89.6], "volume_per_cation_site_A3": 33.06, "by_element": {"Ce": {"coordination": 6.8, "bond_A": 2.252, "bader_charge_e": 2.41}, "Hf": {"coordination": 6.9, "bond_A": 2.131, "bader_charge_e": 2.73}, "O": {"coordination": 3.4, "bond_A": 2.134, "bader_charge_e": -1.35}}, "mean_stress_in_the_plane_GPa": -3.6}, "r²SCAN": {"a_b_c_A": [5.232, 5.027, 5.07], "angles_deg": [89.4, 89.5, 89.6]}, "PBEsol": {"a_b_c_A": [5.217, 5.012, 5.053], "angles_deg": [89.4, 89.4, 89.6]}, "LDA": {"a_b_c_A": [5.173, 4.972, 5.008], "angles_deg": [89.4, 89.4, 89.5]}, "gap_eV": {"r²SCAN+rVV10": 2.59, "r²SCAN": 2.54, "PBEsol": 2.3, "LDA": 2.37, "HSE06": 4.22}, "last_filled_and_first_empty_levels'_shifts_from_the_polar_phase_eV": {"HSE06": [-0.12, 0.04]}}, "tetragonal (P4₂/nmc)": {"search": "PET-MAD relaxed 19 starts, of which 17 kept this phase, and r²SCAN+rVV10 refined 1.", "r²SCAN+rVV10": {"a_b_c_A": [5.253, 5.148, 5.154], "angles_deg": [86.9, 88.0, 87.8], "volume_per_cation_site_A3": 34.75, "by_element": {"Ce": {"coordination": 6.7, "bond_A": 2.268, "bader_charge_e": 2.42}, "Hf": {"coordination": 6.2, "bond_A": 2.116, "bader_charge_e": 2.72}, "O": {"coordination": 3.2, "bond_A": 2.126, "bader_charge_e": -1.35}}, "mean_stress_in_the_plane_GPa": 1.2, "rms_shift_from_the_pure_phase_A": 0.39, "share_of_Hf_and_Zr_with_eight_bonds_of_those_that_vacancies_allow": 0.0}, "LDA": {"a_b_c_A": [5.19, 5.111, 5.116], "angles_deg": [86.7, 88.0, 87.8]}, "gap_eV": {"r²SCAN+rVV10": 2.66, "LDA": 2.44, "HSE06": 4.22}, "last_filled_and_first_empty_levels'_shifts_from_the_polar_phase_eV": {"HSE06": [-0.19, -0.03]}}, "non-polar orthorhombic (Pbcn)": {"search": "PET-MAD relaxed 2 starts, of which 0 kept this phase, and r²SCAN+rVV10 refined 1.", "not_found": "In r²SCAN+rVV10 it relaxed to a structure nearer to the monoclinic phase. It ended 0.21 Å rms from the pure monoclinic phase, with 0 atoms over 0.7 Å from its sites, and 37% of the way to the Pbcn phase. That end lies at +33.2 meV per formula unit from the polar phase."}, "best-oriented polar": {"search": "PET-MAD relaxed 20 starts, of which 20 kept this phase, and r²SCAN+rVV10 refined 2.", "r²SCAN+rVV10": {"a_b_c_A": [5.224, 5.032, 5.061], "angles_deg": [89.1, 89.3, 89.3], "volume_per_cation_site_A3": 33.25, "by_element": {"Ce": {"coordination": 6.7, "bond_A": 2.255, "bader_charge_e": 2.41}, "Hf": {"coordination": 6.8, "bond_A": 2.128, "bader_charge_e": 2.73}, "O": {"coordination": 3.4, "bond_A": 2.132, "bader_charge_e": -1.35}}, "mean_stress_in_the_plane_GPa": -3.8}, "r²SCAN": {"a_b_c_A": [5.24, 5.044, 5.078], "angles_deg": [89.1, 89.3, 89.3]}, "PBEsol": {"a_b_c_A": [5.22, 5.031, 5.06], "angles_deg": [89.1, 89.3, 89.3]}, "LDA": {"a_b_c_A": [5.173, 4.992, 5.016], "angles_deg": [89.1, 89.3, 89.3]}, "gap_eV": {"r²SCAN+rVV10": 2.42, "r²SCAN": 2.38, "PBEsol": 2.13, "LDA": 2.19, "HSE06": 4.06}, "last_filled_and_first_empty_levels'_shifts_from_the_polar_phase_eV": {"HSE06": [0.0, 0.0]}}}, "r²SCAN+rVV10_structure_of_the_polar_phase": {"cell_A": [[10.447, 0.072, 0.079], [0.049, 10.063, 0.079], [0.049, 0.072, 10.122]], "fractional_positions": {"Ce": "0.0097 0.9995 0.0061; 0.2408 0.5033 0.2546", "Hf": "0.0156 0.0091 0.4999; 0.9822 0.2434 0.2515; 0.9827 0.2426 0.7506; 0.0149 0.5096 0.9979; 0.0133 0.5089 0.5040; 0.9830 0.7391 0.2515; 0.9837 0.7390 0.7450; 0.2376 0.0110 0.2539; 0.2334 0.0107 0.7483; 0.2663 0.2375 0.9950; 0.2668 0.2391 0.5025; 0.2338 0.5091 0.7510; 0.2687 0.7397 0.9997; 0.2674 0.7455 0.5036; 0.5169 0.0071 0.9980; 0.5174 0.0099 0.5001; 0.4855 0.2393 0.2464; 0.4839 0.2416 0.7495; 0.5159 0.5075 0.9982; 0.5161 0.5104 0.5000; 0.4860 0.7459 0.2494; 0.4837 0.7422 0.7493; 0.7341 0.0112 0.2499; 0.7335 0.0100 0.7489; 0.7642 0.2450 0.0001; 0.7667 0.2423 0.5000; 0.7330 0.5108 0.2504; 0.7327 0.5093 0.7478; 0.7648 0.7370 0.9969; 0.7656 0.7432 0.5001", "O": "0.1350 0.1477 0.1285; 0.1181 0.1492 0.3765; 0.1303 0.1464 0.6243; 0.1226 0.1510 0.8709; 0.0603 0.4108 0.1788; 0.1778 0.4091 0.4479; 0.0625 0.4154 0.6891; 0.1857 0.4130 0.9353; 0.1254 0.6549 0.1205; 0.1152 0.6496 0.3807; 0.1327 0.6455 0.6249; 0.1177 0.6449 0.8726; 0.0712 0.9124 0.2034; 0.1883 0.9174 0.4400; 0.0653 0.9122 0.6838; 0.1900 0.9076 0.9264; 0.3843 0.1005 0.1237; 0.3701 0.1088 0.3750; 0.3829 0.1062 0.6244; 0.3687 0.1026 0.8727; 0.3193 0.3285 0.1720; 0.4267 0.3490 0.4213; 0.3151 0.3382 0.6818; 0.4345 0.3394 0.9286; 0.3908 0.6135 0.1214; 0.3736 0.6162 0.3809; 0.3824 0.6056 0.6272; 0.3675 0.6045 0.8747; 0.3168 0.8405 0.1813; 0.4351 0.8460 0.4300; 0.3172 0.8403 0.6814; 0.4374 0.8386 0.9305; 0.6311 0.1461 0.1239; 0.6181 0.1481 0.3752; 0.6323 0.1467 0.6245; 0.6153 0.1455 0.8750; 0.5645 0.4126 0.1800; 0.6816 0.4116 0.4312; 0.5653 0.4114 0.6800; 0.6827 0.4119 0.9283; 0.6340 0.6464 0.1254; 0.6183 0.6482 0.3755; 0.6311 0.6464 0.6245; 0.6172 0.6457 0.8744; 0.5708 0.9123 0.1807; 0.6846 0.9123 0.4288; 0.5665 0.9122 0.6807; 0.6867 0.9109 0.9297; 0.8761 0.1149 0.1312; 0.8673 0.1057 0.3766; 0.8827 0.1062 0.6253; 0.8596 0.1129 0.8714; 0.8129 0.3427 0.1815; 0.9324 0.3421 0.4304; 0.8158 0.3415 0.6780; 0.9344 0.3387 0.9331; 0.8804 0.6060 0.1246; 0.8660 0.6069 0.3745; 0.8799 0.6063 0.6244; 0.8660 0.5995 0.8726; 0.8251 0.8487 0.1699; 0.9337 0.8399 0.4333; 0.8151 0.8402 0.6789; 0.9317 0.8264 0.9222"}}, "notes_on_the_results": {"doubts": ["The cell that is listed as the monoclinic phase is strongly distorted, and lies 36% of the way to the tetragonal phase.", "The cell that is listed as tetragonal is so only on average. It has distorted with the cell's own period, and only 0% of the Hf and Zr that could have eight bonds keep them. An undistorted tetragonal phase would lie higher.", "In r²SCAN, the tetragonal phase distorted past our own limits for counting it as that phase. It ended 0.42 Å rms from the pure tetragonal phase, with 0 atoms over 0.7 Å from its sites, and 14% of the way to the antipolar phase.", "In PBEsol, the tetragonal phase distorted past our own limits for counting it as that phase. It ended 0.44 Å rms from the pure tetragonal phase, with 0 atoms over 0.7 Å from its sites, and 15% of the way to the antipolar phase."]}, "run_times": ["one phase's search with PET-MAD, and its r²SCAN+rVV10 relaxations in our DFT code, 10 runs (96 atoms): 197 to 519 s each on 4 vCPUs (AMD EPYC).", "tighter r²SCAN+rVV10 relaxations of the phases in our DFT code, 6 runs (96 atoms): 58 to 239 s each on 8 vCPUs (AMD EPYC, Intel Xeon).", "one phase's r²SCAN+rVV10 relaxations in our DFT code as a clamped film, with starts and steps from PET-MAD, 6 runs (96 atoms): 134 to 404 s each on 8 vCPUs (AMD EPYC, Intel Xeon).", "r²SCAN+rVV10 single points in our DFT code, with a search for lower electronic states and Bader charges (96 atoms): 2,956 s on 8 vCPUs (Intel Xeon).", "the phases, bands and saddle relaxed again in r²SCAN, in our DFT code, with steps from PET-MAD (96 atoms): 2,301 s on 8 vCPUs (Intel Xeon).", "tighter r²SCAN relaxations of the phases in our DFT code (96 atoms): 305 s on 8 vCPUs (Intel Xeon).", "r²SCAN single points in our DFT code, with a search for lower electronic states (96 atoms): 1,724 s on 8 vCPUs (Intel Xeon).", "the phases, bands and saddle relaxed again in PBEsol, in our DFT code, with steps from PET-MAD (96 atoms): 4,546 s on 8 vCPUs (Intel Xeon).", "tighter PBEsol relaxations of the phases in our DFT code (96 atoms): 265 s on 8 vCPUs (Intel Xeon).", "PBEsol single points in our DFT code, with a search for lower electronic states (96 atoms): 1,565 s on 8 vCPUs (Intel Xeon).", "the phases, bands and saddle relaxed again in LDA, in our DFT code, with steps from PET-MAD (96 atoms): 1,760 s on 8 vCPUs (Intel Xeon).", "tighter LDA relaxations of the phases in our DFT code (96 atoms): 322 s on 8 vCPUs (Intel Xeon).", "LDA single points in our DFT code, with a search for lower electronic states (96 atoms): 1,025 s on 8 vCPUs (Intel Xeon).", "HSE06 single points in our DFT code, with a search for lower electronic states (96 atoms): 3,877 s on 16 vCPUs (AMD EPYC).", "r²SCAN+rVV10 single points in our DFT code, with a search for lower electronic states (96 atoms): 243 s on 8 vCPUs (Intel Xeon).", "HSE06 single points in our DFT code, with a search for lower electronic states (96 atoms): 94 s on one H100."]}